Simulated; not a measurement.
{"formula": "La4IrSn", "space_group": "C2/c", "property": "orbital make-up of the electronic states", "method": {"name": "r²SCAN, with Löwdin's projections of the states", "program": "our DFT code", "known_error": "In our tests on 61 crystals, our DFT code and VASP agreed within 0.05 eV on a centre and 1 point on a share nine times in ten, but another choice of orbitals often changes a share by 10 to 60% of itself, and typically moves a centre by 0.1 eV, or by 0.3 for an early metal's d and 0.7 for a metal's p."}, "notes": ["Our DFT code projects the states on free atoms' orbitals, made orthogonal by Löwdin's method, and our own script averages over energy, so counts and shares are approximate.", "A shell's centre is the mean energy of the middle 80% of its filled states, over all its element's atoms, and its marks are the means around their 10% and 90% points. Its count includes its share of the bonds, so a formally empty shell has one too.", "Energies are from the Fermi level, and states are counted down to −12 eV, or −17 for La 5d, Sn 5s and Sn 5p. A shell may have gaps between its marks, so its centre is a mean and needn't be a level. Weight in a distant band can pull a mark far out, and the centre too.", "Densities of states are of both spins, and are converged to about 5%, except beside narrow peaks and in dips. Those at the Fermi level are averaged over about 0.1 eV, so beside a steep edge they take in its tail.", "The rest of the states lies in shells that aren't named, such as most elements' outer s, or in no orbital, as between the atoms. Most metals' empty p shells aren't projected on, so their neighbours' counts and shares take in part of that weight.", "The d shell of La is wide enough to take in part of the neighbours' states, so its weight in the filled states and at the Fermi level can be too high.", "The f shell of La is empty in the free atom, so its count is mixed in from other states, and its weight in the filled states and at the Fermi level depends much on the projection.", "These states are calculated without spin–orbit coupling, which would split Ir 5d and Sn 5p."], "structure": {"cell": {"a": 16.223, "b": 5.96, "c": 8.246, "beta": 105.62}, "sites": [["La", "8f", 0.0774, 0.1509, 0.9373], ["La", "8f", 0.1795, 0.3703, 0.638], ["Ir", "4c", 0.25, 0.25, 0], ["Sn", "4e", 0, 0.353, 0.25]], "relaxed_in": "r²SCAN", "starting_structure": "a calculated one from the Alexandria database"}, "values": {"filled_shells": {"La 5d": {"electrons_per_atom": 2.2, "centre_eV": -1.79, "lower_mark_eV": -4.0, "upper_mark_eV": -0.3}, "La 4f": {"electrons_per_atom": 0.2, "centre_eV": -1.7, "lower_mark_eV": -3.4, "upper_mark_eV": -0.2}, "Ir 5d": {"electrons_per_atom": 7.9, "centre_eV": -3.0, "lower_mark_eV": -3.5, "upper_mark_eV": -2.3}, "Sn 5s": {"electrons_per_atom": 1.4, "centre_eV": -7.03, "lower_mark_eV": -7.3, "upper_mark_eV": -6.6}, "Sn 5p": {"electrons_per_atom": 2.9, "centre_eV": -1.72, "lower_mark_eV": -2.5, "upper_mark_eV": -0.8}}, "states_at_the_fermi_level_per_eV_per_atom": 0.84, "mean_states_per_eV_per_atom_in_ranges_from_the_fermi_level": {"−1.5 to 0 eV": 0.71, "−0.3 to 0 eV": 0.75, "0 to 0.3 eV": 0.79, "0 to 1.5 eV": 1.31}, "shares_at_the_fermi_level_percent": {"La 5d": 70, "La 4f": 8, "Sn 5p": 5, "Ir 5d": 3, "the rest": 13}, "states_at_the_fermi_level_per_eV_per_atom_of_its_element": {"La 5d": 0.87, "La 4f": 0.1, "Ir 5d": 0.15, "Sn 5s": 0.022, "Sn 5p": 0.25}}, "ground_state": {"method": "r²SCAN", "program": "our DFT code", "energy_above_hull_meV_per_atom": 95, "magnetic_order": "none"}, "notes_on_the_results": {"notes": ["Within 1.5 eV of the Fermi level the density of states, per eV and atom and averaged over about 0.1 eV, is highest (2.23) at the upper end of that range. Within 1.5 eV of the Fermi level it is lowest (0.37) at −1.30 eV."]}, "run_times": {"this_property": ["Our DFT code, r²SCAN single point with density of states (12 atoms, 245 k-points, 1,296-point k-mesh for the density of states): 3.1 min on 16 vCPUs (Intel Xeon)."]}}